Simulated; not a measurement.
{"formula": "LiSi2B", "space_group": "P4_2/nmc", "property": "refractive index and optical absorption", "method": {"name": "r²SCAN by independent particles, moved to HSE06's gap, without excitons, local fields, phonons or spin–orbit coupling", "program": "dft", "known_error": "In our tests on 54 crystals with direct gaps over 1.2 eV, it missed the refractive index measured below the gap by 3% on average, while Abbe numbers were about a quarter too high, and absorption near the edge was often only half the measured."}, "notes": ["The onsets share the error of HSE06's gap. In our tests on 150 semiconductors to which it gave 1 to 4 eV, HSE06 missed the measured gap by 0.3 eV on average, and was up to about 1 eV too narrow in ionic ones.", "The remaining notes are on the crystal's structure and ground state.", "The gap in r²SCAN is typically 20 to 30% too narrow, by our tests."], "caution": "Some of these results are doubtful; see the notes after them.", "values": {"refractive_index_at_long_wavelengths": 3.74, "electronic_permittivity": 14.0, "refractive_index_at_589_nm": 4.63, "refractive_index_at_589_nm_by_polarisation": {"across c": 4.46, "along c": 4.95}, "birefringence_at_long_wavelengths": 0.26, "birefringence_at_589_nm": 0.488, "abbe_number": null, "onset_of_direct_absorption_at_1_per_μm_eV": 2.12, "onset_above_band_gap_eV": 0.52, "onset_of_direct_absorption_at_10_per_μm_eV": 2.39, "direct_absorption_at_589_nm_per_μm": 0.9, "efficiency_of_an_ideal_solar_cell_0.5_μm_thick_by_direct_absorption_percent": 15.3}, "structure": {"origin_choice": 2, "cell": {"a": 6.821, "c": 8.825}, "sites": [["Li", "8g", 0.25, 0.5037, 0.077], ["Si", "8g", 0.25, 0.0692, 0.3639], ["Si", "8g", 0.25, 0.5668, 0.6203], ["B", "8f", 0.5083, 0.4917, 0.25]], "relaxed_in": "r²SCAN", "starting_structure": "a calculated one from the Materials Project"}, "ground_state": {"method": "r²SCAN", "program": "dft", "energy_above_hull_meV_per_atom": 5, "magnetic_order": "none"}, "notes_on_the_results": {"notes": ["Every transition is moved up by 0.31 eV, which makes the least direct gap 1.74 eV, as in HSE06. The band gap in HSE06 is 1.60 eV, and without phonons nothing is absorbed between the two.", "The transition across r²SCAN's least direct gap, at Γ, is forbidden or nearly so: its Kane energy 2|p|²/m is under 0.01 eV. The first transition at that point whose mean Kane energy is 1 eV or more lies 0.62 eV higher.", "Direct absorption that is under 1 per μm, but can still matter in a thick piece, begins at the least direct gap of 1.74 eV.", "Some polarisation reaches 1 per μm at 2.06 eV, and at 2.16 eV all of them do, a spread of 0.10 eV. By axis, it is first reached at 2.16 eV across c and 2.06 eV along c.", "Up to 9 eV, the mean ε₂, smoothed, has a peak of 26 at 3.8 eV.", "Light of 589 nm lies above the direct gap, so the index there is the real part of a complex one, which we haven't tested and which can change fast with the wavelength. The mean index rises by 0.8443 from 656 to 486 nm, for an Abbe number of 4.3, which doesn't count, since the crystal absorbs at or near those wavelengths.", "Sunlight (AM1.5G) offers 25.6 mA/cm² above the band gap of 1.60 eV, of which a film 500 nm thick on a mirror, with no reflection at its front, absorbs 13.0 by direct transitions. With only the radiative loss of a perfect absorber with that gap, a film's efficiency would be 15.3%."]}, "run_times": {"this_property": ["HSE06 single point with band energies (32 atoms, 32 k-points, bands at 3 k-points): 36 s on 16 vCPUs (AMD EPYC).", "r²SCAN single point with independent-particle optics, 2 runs (32 atoms, 36 k-points): 12 s (1 k-point for the optics, 41 empty bands) and 4.1 min (91 empty bands) on 4 vCPUs (AMD EPYC).", "Together these used 27 vCPU-minutes."]}}